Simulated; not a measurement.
{"formula": "BiNbO4", "space_group": "P-1", "property": "point defect", "of": {"defect": "Pb on Bi's site", "site": ["Bi", "2i", 0.2651, 0.1219, 0.6282]}, "method": {"name": "r²SCAN supercell at one k-point, searched from several starting structures in PBEsol, corrected for its size, and set against HSE06's band edges", "program": "VASP 6.6.1, with our DFT code for the band edges and the permittivity, and pydefect 0.10.1 for the correction", "known_error": "Twenty-four acceptors' levels were 0.26 eV from measured ones on average, and mostly too deep; formation energies were 0.5 eV off for Schottky and Frenkel pairs, nearly all in halides, and a like calculation of neutral oxygen vacancies was 0.8 eV off."}, "notes": ["Spin–orbit coupling is left out, and could move a level in the 6p shell of Pb by half an eV or more, though hardly one in its 6s shell.", "Only the nearest neighbours are listed, so longer bonds may be left out. In such a compound of Bi and Nb, HSE06's gap may be too wide as well as too narrow, and the levels' depths err with it. The edges' error also passes into the formation energies of charged states, and of those with a shallow or localised carrier.", "The remaining notes are on the crystal's structure and ground state.", "A real form can lie above another if it is made at high pressure or temperature. DFT can also misrank two forms, as r²SCAN puts rutile above anatase, and hcp Co above bcc.", "With spin–orbit coupling a gap in r²SCAN is usually too narrow, so it needn't be nearer the real one than the gap without."], "caution": "The crystal's structure or ground state is in some doubt; see the notes after the results.", "values": {"host_band_gap_eV": 3.84, "stable_charges": [1, -1], "transition_levels": [{"charges": "+1/-1", "above_valence_band_eV": 0.96, "below_conduction_band_eV": 2.89}], "formation_energy_with_fermi_level_at_valence_band_top_eV": {"+1": 0.21, "0": 1.33, "-1": 2.13}, "formation_energy_with_fermi_level_in_mid_gap_eV": 0.2, "growth_for_these_energies": {"favours_the_defect": "most", "chemical_potentials_from_elements_at_0_K_eV": {"Pb": -1.6, "Bi": -1.72}, "in_equilibrium_with": ["O₂ gas at 1000 K and 1 bar", "solid Pb₁₄Nb₁₀O₃₉ from the Materials Project", "solid Pb₃Nb₄O₁₃ from the Materials Project"]}, "capture_of_a_carrier": {"charge_before": 0, "captures": "electron", "zero_phonon_line_eV": 3.05, "relaxation_energy_eV": 0.75, "mean_phonon_energy_meV": 57, "huang_rhys_factor": 13.1, "classical_barrier_to_nonradiative_capture_eV": 1.76, "emission_peak_if_radiative_eV": 2.3, "emission_width_at_300_K_eV": 0.54}}, "structure": {"cell": {"a": 5.543, "b": 7.651, "c": 7.973, "alpha": 77.79, "beta": 89.74, "gamma": 92.86}, "sites": [["Bi", "2i", 0.2169, 0.1667, 0.1264], ["Bi", "2i", 0.2651, 0.1219, 0.6282], ["Nb", "2i", 0.255, 0.6747, 0.1779], ["Nb", "2i", 0.2768, 0.6554, 0.6783], ["O", "2i", 0.0386, 0.8442, 0.6472], ["O", "2i", 0.0626, 0.4534, 0.7177], ["O", "2i", 0.0586, 0.894, 0.1765], ["O", "2i", 0.2011, 0.6704, 0.9515], ["O", "2i", 0.3434, 0.6808, 0.4472], ["O", "2i", 0.4209, 0.448, 0.2286], ["O", "2i", 0.4599, 0.1701, 0.8612], ["O", "2i", 0.4943, 0.104, 0.3219]], "relaxed_in": "r²SCAN", "starting_structure": "a measured one from the Crystallography Open Database"}, "ground_state": {"method": "r²SCAN", "program": "our DFT code", "energy_above_hull_meV_per_atom": 8, "magnetic_order": "none"}, "notes_on_the_results": {"notes": ["Charges from +1 to −1 were calculated, in a supercell of 72 atoms whose images lie 9.7 Å apart. There, at one mean-value k-point, away from Γ, VASP relaxed ten defect structures with PBEsol, and then, with r²SCAN, the best at each charge that the defect held. A relaxation stops, often at its first step in the second functional, once it is predicted to gain under 4 meV more in the first or 8 meV in the second, and that gain is counted. One that runs out of steps may have up to 50 meV left. The size correction (after Kumagai and Oba) uses a static permittivity of 23 to 68 by axis. Of two sites it is on the one that is lowest at a charge of −1, by 0.01 eV in PBEsol. Its other charges were started only there, and on another site its levels may differ.", "Aligned by the mean electrostatic potential, HSE06's valence-band top lies 0.48 eV below r²SCAN's, and its conduction-band bottom 0.33 eV above r²SCAN's, whose gap is 3.03 eV with the supercell's settings. These values leave out spin–orbit coupling, which narrows the ground state's gap by 0.11 eV. Unless it is said below, a deep level stays put while those edges move, so its depth changes by that edge's shift.", "The level (+1/−1) takes more than one electron at once (negative U), and there the charge 0 lies 0.16 eV higher.", "At a charge of −1, it has 7 O at 2.37 to 2.82 Å, where Bi had 7 O at 2.21 to 2.78 Å. At a charge of +1, it has 7 O at 2.18 to 2.61 Å, where Bi had 6 O at 2.21 to 2.78 Å.", "At a charge of 0 the defect can capture an electron from the conduction-band bottom, which frees 3.05 eV. The atoms then move, by 2.5 amu^½ Å in mass-weighted distance, and give 0.75 eV to phonons, so the emission peaks at 2.30 eV. Of that relaxation, 0.27 eV is the correction for the cell's size, mostly for the ions' polarisation beyond it. The motion and its forces are only those within the cell. By the forces that set off that motion, the phonons' mean energy is 57 meV, and so the Huang–Rhys factor is 13. That makes the band 0.49 eV wide at half its height in the cold, and 0.54 eV at 300 K. The two states' parabolas cross 1.8 eV up, which is the classical barrier to capture without light. Any error in HSE06's gap passes into these energies. This capture is at the level (0/−1), 0.79 eV above the valence-band top and 3.05 eV below the conduction-band bottom. That isn't among the levels above, since the state at a charge of 0 misses being stable by 0.16 eV where it comes nearest. In that state, with one unpaired electron and 52% of the atoms' spin on one Pb and two O, it has 7 O at 2.27 to 2.72 Å, where Bi had 6 O at 2.21 to 2.78 Å. Stiff modes rule the phonons' mean energy, so the Huang–Rhys factor is a lower bound. The electron is taken from its band's edge, though by this method it first traps itself in this crystal, by perhaps 0.24 eV, which would lower the zero-phonon line by as much. In our tests in GaN, this method's emission peaks were 0.15 to 0.9 eV too low.", "O₂ is taken as no richer than at 1000 K and 1 bar, and all else is at 0 K. With the Fermi level less than 1.72 eV below the conduction-band bottom its energy is below zero, so it would form until it had pushed the Fermi level back.", "The remaining notes are on the crystal's structure and ground state.", "The crystal lies 8 meV per atom above another structure of this formula, a measured one (COD 1532718) in space group Pnna.", "Without spin–orbit coupling, a wide gap in r²SCAN of an oxide of Bi is typically within about 10% of the measured edge of absorption."]}, "run_times": {"this_property": ["Our DFT code, r²SCAN single point (24 atoms, 30 k-points): 16 s on 4 vCPUs (AMD EPYC).", "Our DFT code, HSE06 single point with band energies (24 atoms, 18 k-points, bands at 1 k-point): 85 s on 16 vCPUs (AMD EPYC).", "Our DFT code, r²SCAN single point with band energies (24 atoms, 64 k-points, bands at 4 k-points): 11 s on 16 vCPUs (AMD EPYC).", "Our DFT code, r²SCAN DFPT Γ-point phonons, permittivity and Born charges with their ground state (24 atoms, 30 k-points, further k-points of its own for the field's response): 92 s on 16 vCPUs (AMD EPYC).", "pydefect, finite-size charge corrections, 18 runs: 2 to 5 s each on 4 vCPUs, summing to 53 s.", "Its runs, timed or not, include those on the perfect crystal, and any on an element, but not those behind its hull of competing phases."]}}